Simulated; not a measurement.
{"material": "amorphous Ta₆₁Hf₃₉ oxide", "family": "amorphous high-κ oxides", "design": {"base": "Ta", "second": "Hf", "second_percent": 39, "third": null, "third_percent": 0, "fourth": null, "fourth_percent": 0, "nitrogen": 0}, "nominal_atomic_percent": {"Hf": 11.8, "O": 69.74, "Ta": 18.46}, "method": "One cell of this glass, which learned potentials quenched from the melt and DFT then relaxed. One cell's values scatter about the glass's. Springs kept the hot anions from pairing. So fast a quench leaves more disorder than a real glass has, and the composition may really crystallise or unmix. VASP then calculated the cells in r²SCAN+rVV10 at one k-point, without spin. A cell counts as relaxed if no force is over 0.15 eV/Å. A learned potential proposes how the ions follow a strain or a field, and directions in which it slides are pinned. That can leave one cell's modulus a fifth too high. The moduli are Voigt's averages, an upper bound. Neighbours are counted within 1.32 times the cation's usual distance to its three nearest anions, and their means are over the cations. The mean bond length averages each kind of bond's median. The formation energy is from the elements' crystals and molecules, whose runs had their own cutoff and k-meshes, with no correction. The electrons' responses are plain r²SCAN's. The spectrum is of independent electrons on a finer mesh, with the empty bands raised by HSE06's shift. Tauc's line is fitted where α is 30,000 to 200,000 per cm, and no gap is given where it ends well below the cells' lowest transitions. The index is at 633 nm, from ε∞ in a finite field, with that spectrum's dispersion.", "check_against_measurements": {"summary": "Against measurements on dense films and bulk glasses of oxides and oxynitrides, this method's mean error, and its root-mean-square error in a change, were: density 1% low and 5% (45 cases); Young's modulus 18% low and 21% (29 cases); index 1% high and 3% (34 cases); dielectric constant κ 3% low and 37% (76 cases); Tauc gap 13% low and 23% (31 cases, and 1 with no value). Over amorphous materials of all sorts, they were 1% high and 2% for 50 bond lengths, and 1% high and 13% for 53 coordination numbers. No formation energy or thermal conductivity was compared.", "properties": {"density": {"bar": "met", "least_change_taken_as_resolved": "12%"}, "Young's modulus": {"bar": "missed, with an error in a change of 21% (23% among films), against a bar of 11% and 64% for predicting no change", "least_change_taken_as_resolved": "26%"}, "refractive index": {"bar": "missed, with an error in a change of 4.1% among films, against a bar of 3.5% and 19% for predicting no change", "least_change_taken_as_resolved": "7%"}, "dielectric constant κ": {"bar": "missed, with an error in a change of 37% (45% among films), against a bar of 15% and 90% for predicting no change", "least_change_taken_as_resolved": "57%"}, "Tauc gap": {"bar": "missed, with an error in a change of 23%, against a bar of 9% and 39% for predicting no change", "least_change_taken_as_resolved": "26%"}, "mean bond length": {"bar": "missed, with an error in a change of 2.7% among films, against a bar of 2% and 22% for predicting no change", "least_change_taken_as_resolved": "4%"}, "mean coordination number": {"bar": "missed, with an error in a change of 13% (15% among films), against a bar of 10% and 69% for predicting no change", "least_change_taken_as_resolved": "17%"}}}, "atoms_in_the_cell": {"Hf": 12, "O": 69, "Ta": 18}, "density_g_per_cm3": 8.403, "youngs_modulus_gpa": 121.509, "mean_coordination": 6.267, "mean_bond_length_angstrom": 2.035, "formation_energy_ev_per_atom": -3.275, "static_dielectric_constant": 21.653, "refractive_index": 2.128, "tauc_gap_ev": 4.483, "bulk_modulus_gpa": 98.755, "shear_modulus_gpa": 46.917, "electronic_dielectric_constant": 4.356, "hse06_gap_between_levels_at_gamma_ev": 4.529, "failures": [], "structure_from_the_learned_potential": {"cubic_cell_side_angstrom": 11.029, "positions_angstrom": {"Hf": [[6.157, 2.245, 10.524], [1.122, 1.744, 8.812], [2.279, 5.053, 2.115], [8.25, 3.622, 5.569], [2.789, 7.57, 4.203], [8.206, 1.114, 7.866], [6.262, 1.301, 4.962], [7.56, 4.257, 2.465], [8.362, 1.15, 2.284], [5.522, 10.123, 10.843], [7.576, 6.978, 0.395], [7.687, 4.776, 8.561]], "O": [[6.279, 8.077, 7.568], [5.908, 5.797, 0.33], [7.145, 7.459, 4.972], [0.11, 3.12, 9.895], [4.188, 5.967, 8.779], [8.506, 3.219, 7.556], [0.729, 3.915, 1.425], [7.056, 2.653, 1.229], [6.039, 3.97, 9.294], [8.94, 10.052, 2.735], [10.107, 1.247, 3.511], [3.811, 7.855, 6.03], [10.405, 5.464, 6.133], [3.055, 1.861, 8.124], [3.792, 9.307, 10.277], [7.092, 8.03, 2.07], [2.092, 1.522, 10.816], [4.223, 3.192, 10.739], [6.764, 8.637, 10.212], [1.39, 0.91, 5.214], [1.888, 6.279, 5.522], [11.005, 5.903, 10.99], [9.456, 7.879, 0.706], [3.028, 5.622, 0.326], [4.772, 8.313, 3.848], [3.689, 10.012, 7.738], [1.302, 10.76, 8.893], [1.536, 1.955, 2.799], [0.714, 2.728, 6.917], [9.249, 9.498, 9.775], [9.843, 0.645, 0.779], [10.388, 3.12, 4.998], [0.053, 9.345, 1.731], [8.567, 5.46, 1.245], [7.786, 10.197, 7.721], [5.89, 4.89, 3.264], [7.726, 2.596, 3.722], [9.887, 7.733, 4.216], [1.525, 7.026, 2.233], [5.308, 0.531, 9.344], [3.466, 3.454, 2.098], [8.574, 5.113, 4.161], [1.238, 8.403, 10.461], [2.828, 3.381, 5.012], [0.896, 4.527, 3.807], [4.517, 5.374, 6.101], [4.952, 0.989, 0.673], [3.417, 0.569, 2.721], [6.237, 3.42, 5.602], [7.453, 10.655, 0.784], [8.711, 4.123, 10.088], [4.832, 2.362, 3.947], [8.046, 6.635, 9.371], [1.959, 4.815, 7.478], [4.96, 9.603, 1.657], [8.46, 1.42, 5.753], [2.156, 7.711, 8.034], [9.497, 3.122, 1.781], [6.2, 1.233, 7.058], [9.02, 7.79, 7.06], [6.154, 10.014, 5.221], [1.395, 8.995, 4.072], [3.506, 5.729, 3.575], [7.772, 5.442, 6.616], [10.284, 0.918, 7.654], [10.296, 10.385, 5.301], [4.157, 0.713, 5.633], [6.696, 0.257, 3.215], [7.765, 1.53, 9.695]], "Ta": [[3.287, 1.813, 1.145], [8.013, 8.57, 8.547], [4.393, 0.689, 7.643], [8.888, 6.65, 5.531], [10.589, 1.218, 5.764], [3.115, 6.259, 7.188], [9.249, 9.963, 0.617], [4.507, 5.053, 10.389], [2.965, 1.513, 4.289], [0.372, 7.603, 0.804], [2.385, 9.262, 9.074], [5.715, 8.321, 5.829], [4.682, 4.267, 4.56], [6.164, 9.356, 2.972], [11.022, 2.93, 3.028], [0.918, 4.411, 5.849], [10.568, 9.386, 3.734], [10.236, 4.167, 0.101]]}}, "structure_relaxed_by_dft": {"cubic_cell_side_angstrom": 10.872, "positions_angstrom": {"Hf": [[6.06, 2.216, 10.462], [1.096, 1.585, 8.635], [1.984, 5.042, 1.915], [8.182, 3.716, 5.435], [2.765, 7.497, 4.109], [8.063, 1.315, 7.895], [6.174, 1.39, 4.975], [7.471, 4.205, 2.402], [8.088, 1.046, 2.24], [5.452, 9.969, 10.83], [7.416, 6.845, 0.398], [7.845, 4.698, 8.537]], "O": [[6.299, 8.043, 7.618], [5.517, 6.196, 0.285], [7.0, 7.891, 5.007], [10.777, 2.663, 9.781], [4.122, 5.774, 8.517], [8.614, 3.291, 7.335], [0.83, 3.436, 1.145], [6.817, 2.555, 1.366], [6.109, 4.111, 9.466], [8.444, 9.647, 2.517], [9.948, 0.874, 3.435], [3.697, 7.566, 5.975], [10.062, 5.284, 5.83], [3.113, 1.765, 8.088], [3.879, 9.037, 10.055], [7.126, 7.33, 2.347], [2.094, 1.324, 10.596], [4.201, 3.143, 10.719], [7.135, 8.748, 10.421], [1.262, 0.689, 5.081], [1.737, 6.101, 5.295], [0.141, 5.681, 0.702], [9.31, 7.687, 0.704], [2.799, 5.461, 0.136], [4.745, 8.564, 4.106], [3.975, 9.664, 7.497], [1.428, 10.462, 8.491], [1.514, 1.666, 2.608], [0.647, 2.553, 6.742], [9.513, 9.296, 9.574], [9.657, 0.549, 0.83], [10.219, 2.93, 4.771], [10.851, 9.309, 1.726], [8.237, 4.988, 0.659], [7.644, 10.248, 8.039], [5.696, 4.78, 2.883], [7.742, 2.572, 3.65], [9.688, 7.73, 4.113], [1.645, 7.14, 2.253], [5.495, 0.541, 9.257], [3.285, 3.481, 2.197], [8.268, 5.247, 4.013], [1.272, 8.239, 10.289], [2.54, 3.231, 4.781], [0.655, 4.391, 3.473], [4.219, 5.033, 5.817], [4.765, 0.873, 0.716], [3.365, 0.386, 2.69], [6.17, 3.515, 5.283], [7.279, 0.099, 0.521], [9.654, 4.906, 9.324], [4.717, 2.23, 3.791], [7.799, 6.654, 9.22], [1.698, 4.656, 7.312], [5.357, 9.138, 1.721], [8.286, 1.43, 5.762], [2.062, 7.482, 7.842], [9.323, 3.015, 1.678], [6.086, 1.704, 7.118], [9.048, 7.806, 6.937], [6.015, 10.332, 5.91], [1.296, 8.926, 4.11], [3.375, 5.713, 3.353], [7.612, 5.501, 6.6], [10.076, 0.838, 7.659], [9.949, 10.12, 5.413], [4.035, 0.83, 5.653], [6.652, 0.086, 3.446], [7.892, 2.36, 9.579]], "Ta": [[3.128, 1.782, 1.158], [8.104, 8.489, 8.443], [4.498, 0.682, 7.573], [8.586, 6.738, 5.403], [10.338, 1.116, 5.748], [3.0, 5.959, 6.976], [8.94, 9.771, 0.467], [4.433, 5.046, 10.213], [2.847, 1.337, 4.227], [0.384, 7.607, 0.885], [2.415, 8.957, 8.885], [5.337, 8.646, 6.162], [4.447, 4.135, 4.133], [6.476, 8.893, 3.162], [10.842, 2.65, 2.821], [0.788, 4.289, 5.61], [10.405, 9.422, 3.717], [10.109, 4.023, 0.02]]}}, "run_times": ["melt and quench on the learned potential PET-MAD-S 1.6 (with VASP's single points, to correct its pressure), 6 runs (96 to 99 atoms): 3,918 to 8,851 s each on 4 vCPUs (AMD EPYC, Intel Xeon).", "r²SCAN+rVV10 relaxation in VASP, 6 runs (96 to 99 atoms): 338 to 1,571 s each on 16 vCPUs (AMD EPYC, Intel Xeon).", "r²SCAN response to a field in VASP, 4 runs (96 to 99 atoms): 1,379 to 2,959 s each on 16 vCPUs (AMD EPYC, Intel Xeon).", "r²SCAN+rVV10 force constants in VASP, 4 runs (96 to 99 atoms): 521 to 605 s each on 16 vCPUs (AMD EPYC, Intel Xeon).", "r²SCAN+rVV10 elastic constants in VASP, 6 runs (96 to 99 atoms): 756 to 2,000 s each on 16 vCPUs (AMD EPYC, Intel Xeon).", "HSE06 levels in VASP, 4 runs (96 to 99 atoms): 270 to 343 s each on 16 vCPUs (AMD EPYC, Intel Xeon).", "r²SCAN optical spectrum in VASP, 4 runs (96 to 99 atoms): 455 to 3,308 s each on 16 vCPUs (AMD EPYC, Intel Xeon).", "r²SCAN response to a field in VASP (again, by damped steps, as the Born charges had missed their sum rule) (96 atoms): 2,935 s on 16 vCPUs (AMD EPYC)."]}